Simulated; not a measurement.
{"formula": "C10H8AgClN2", "space_group": "C2/c", "property": "Seebeck coefficient against doping and temperature", "of": {"carriers": "electrons"}, "method": {"name": "Boltzmann equation at a constant relaxation time, on HSE06's bands with spin–orbit coupling, as our own script fitted them to its levels and r²SCAN's", "program": "The DFT code and BoltzTraP2 26.3.1", "known_error": "In our only tests with gaps over 1 eV in r²SCAN, on three oxides and TiCoSb, whose gaps reach 2.2 eV, it fell short of all 14 measured coefficients, typically by a third. Our checks add no k-points between the lines that a note describes, so a value can occasionally be off by several times what they show, above all where many bands cross near an edge, as in a supercell."}, "notes": ["Each mass is that of one parabolic band with as many electrons and the same conductivity or Seebeck coefficient.", "While one sign of carrier conducts, the coefficient depends on how the relaxation time changes with energy, and not on its length. The second set of values has scattering in proportion to the density of states, which in doped crystals missed measurements by more, nearly always falling short, and sometimes had the wrong sign.", "The highest power factor is sought among the dopings of 10¹⁷ to 10²¹ per cm³ that give the coefficient the carriers' own sign, and leave the Fermi level within 0.5 eV of the gap.", "Doping only moves the Fermi level in the static crystal's bands, which is crude at 10²¹ per cm³. Phonon drag and polarons are left out, and whether the crystal can be so doped or so heated isn't calculated.", "The remaining notes are on the crystal's structure and ground state.", "r²SCAN+rVV10 puts Cu's and Ag's filled d levels too high, so such a compound's gap is typically 0.6 to 1.1 eV too narrow, and can close."], "caution": "Some of these results are doubtful; see the notes after them.", "values": {"net_doping_per_cm3": [1e+18, 1e+19, 1e+20, 1e+21], "seebeck_coefficient_microvolt_per_K": {"300 K": [-746, -547, -349, -153], "600 K": [-784, -585, -386, -184], "900 K": [-794, -596, -396, -192]}, "seebeck_coefficient_with_scattering_by_density_of_states_microvolt_per_K": {"300 K": [-732, -533, -338, -170], "600 K": [-820, -621, -423, -228], "900 K": [-828, -630, -431, -228]}, "seebeck_coefficient_by_axis_microvolt_per_K": {"best conducting": {"300 K": [-763, -565, -366, -169], "600 K": [-795, -597, -398, -195], "900 K": [-802, -604, -404, -200]}, "second": {"300 K": [-708, -510, -311, -110], "600 K": [-742, -544, -344, -138], "900 K": [-756, -558, -358, -152]}, "third": {"300 K": [-690, -491, -292, -87], "600 K": [-727, -529, -329, -122], "900 K": [-745, -547, -347, -141]}}, "conductivity_over_relaxation_time_1e18_per_ohm_m_s": {"300 K": [0.0028, 0.028, 0.28, 2.4], "600 K": [0.0019, 0.019, 0.19, 1.8], "900 K": [0.0016, 0.015, 0.15, 1.4]}, "conductivity_over_relaxation_time_by_axis_1e18_per_ohm_m_s": {"best conducting": {"300 K": [0.006, 0.06, 0.6, 5.5], "600 K": [0.0046, 0.046, 0.46, 4.4], "900 K": [0.0039, 0.039, 0.39, 3.7]}, "second": {"300 K": [0.0018, 0.017, 0.17, 1.3], "600 K": [0.00087, 0.0087, 0.085, 0.7], "900 K": [0.00058, 0.0057, 0.057, 0.48]}, "third": {"300 K": [0.00071, 0.0071, 0.068, 0.46], "600 K": [0.00031, 0.0031, 0.03, 0.23], "900 K": [0.00019, 0.0019, 0.019, 0.15]}}, "fermi_level_above_the_conduction_band_bottom_eV": {"300 K": [-0.17, -0.11, -0.05, 0.02], "600 K": [-0.39, -0.27, -0.15, -0.02], "900 K": [-0.62, -0.44, -0.26, -0.07]}, "conductivity_mass_in_electron_masses": {"300 K": [10, 10, 10, 12], "600 K": [15, 15, 15, 16], "900 K": [18, 18, 18, 20]}, "seebeck_mass_in_electron_masses": {"300 K": [7.0, 7.0, 7.0, 6.3], "600 K": [4.7, 4.7, 4.7, 4.2], "900 K": [3.4, 3.4, 3.4, 3.0]}, "highest_power_factor_over_relaxation_time_1e10_W_per_m_K2_s": {"300 K": 5.9, "600 K": 6.0, "900 K": 5.3}, "doping_at_that_power_factor_per_cm3": {"300 K": 7e+20, "600 K": 9e+20, "900 K": 9e+20}, "seebeck_coefficient_at_that_power_factor_microvolt_per_K": {"300 K": -189, "600 K": -198, "900 K": -199}, "gap_of_these_bands_eV": 2.66}, "structure": {"cell": {"a": 12.827, "b": 13.328, "c": 5.833, "beta": 116.54}, "sites": [["Ag", "4e", 0, 0.0822, 0.25], ["C", "8f", 0.064, 0.3648, 0.3128], ["C", "8f", 0.1256, 0.3988, 0.1821], ["C", "8f", 0.1285, 0.3368, 0.5687], ["C", "8f", 0.2458, 0.4059, 0.3103], ["C", "8f", 0.2487, 0.3467, 0.6828], ["N", "8f", 0.1929, 0.1186, 0.4422], ["H", "8f", 0.0803, 0.4229, -0.0158], ["H", "8f", 0.086, 0.3039, 0.6749], ["H", "8f", 0.198, 0.1729, 0.1178], ["H", "8f", 0.2034, 0.068, 0.7849], ["Cl", "4e", 0, 0.8798, 0.25]], "relaxed_in": "r²SCAN+rVV10", "starting_structure": "a measured one from the Crystallography Open Database"}, "ground_state": {"method": "r²SCAN+rVV10", "program": "dft", "energy_above_hull_meV_per_atom": 236, "magnetic_order": "none"}, "notes_on_the_results": {"notes": ["The electrons are so heavy that they may hop rather than move in bands, which the calculation assumes.", "The bands are r²SCAN's, corrected by a fit to HSE06's own levels at 36 k-points. Near the edges the fit misses a point that is left out of it by about 2 meV, on average.", "The bands have a gap of 2.66 eV, against a gap of 1.61 eV in r²SCAN with spin–orbit coupling.", "Within 0.3 eV of their bottom, the conduction bands have minima at a point near k = (0.44, 0.02, 0.37) (2 valleys). Here k is in the reciprocal axes of the conventional cell. Valleys with a barrier of under 15 meV between them count as one. Where two bands cross, the interpolation can make the crossing look like a valley.", "The sums count the calculated bands' states within 1.2 eV of the band edges, with BoltzTraP2's limit on the Fermi function's argument (fd._FD_XMAX) set to 60. For the second set, our script finds the mean squared velocity at each energy in bins of 0.005 meV, on up to eight randomly shifted k-meshes.", "BoltzTraP2 interpolated the bands from 2,243 k-points that symmetry leaves distinct, and misses further points near the edges by about 1 meV. The crystal's lattice planes lie up to 8.7 Å apart, so each k-point near a band edge was put on a line of 16 across the zone, at right angles to those planes. As a check, the sums were repeated with lines of half as many, with other random shifts. That changes the given tables of Seebeck coefficients and conductivities by 1% or less, with a coefficient's size taken as at least 86 μV/K and at most 500.", "The values without an axis are for grains of all orientations side by side. In so low a symmetry the axes are the conductivity's principal ones, which are found anew at each doping and temperature. It can conduct under 5% as well along the third as it does at best, so the coefficient there is of little use."]}, "run_times": {"this_property": ["r²SCAN single point (44 atoms, 24 k-points): 13 s on 4 vCPUs (AMD EPYC).", "r²SCAN single point (44 atoms, 90 k-points): 16 s on 16 vCPUs (AMD EPYC).", "r²SCAN single point with band energies, 3 runs (44 atoms, 24 k-points): from 12 s (bands at 44 k-points) to 38 s (bands at 66 k-points) on 16 vCPUs, summing to 66 s.", "r²SCAN+SOC single point with band energies, 6 runs (44 atoms, 24 k-points): from 15 s (bands at 6 k-points) to 2.1 min (bands at 59 k-points) on 16 vCPUs, summing to 5.7 min.", "Gaussian-process model of a hybrid's correction to the bands, 3 runs: 1 s each on 4 vCPUs (AMD EPYC), summing to 3 s.", "HSE06+SOC single point with band energies, 3 runs (44 atoms, 12 k-points, light settings): from 2.4 min (bands at 9 k-points) to 5.4 min (bands at 12 k-points) on 32 vCPUs (Intel Xeon), summing to 11 min.", "r²SCAN+SOC single point with band energies, 23 runs (44 atoms, 24 k-points): from 67 s to 7.2 min (both of those: bands at 88 k-points) on 16 vCPUs (Intel Xeon), summing to 69 min.", "BoltzTraP2, band interpolation and Boltzmann transport, 2 runs (44 atoms, 8 bands): 17 s (1,063 irreducible k-points) and 35 s (2,243 irreducible k-points) on 4 vCPUs (AMD EPYC).", "BoltzTraP2, band interpolation and search for valleys (44 atoms, 8 bands, 219 irreducible k-points): 3 s on 4 vCPUs (AMD EPYC).", "Together these used 26 vCPU-hours."]}}